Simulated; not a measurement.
{"formula": "Li2CaOsO6", "space_group": "P2_1/c", "property": "Mössbauer parameters", "of": {"nucleus": "189Os"}, "method": {"name": "r²SCAN", "program": "dft", "known_error": "These runs use's own PAW data, which differ from the ground state's."}, "notes": ["The parameters are for atoms at rest. Velocities are for the γ ray of 36.2 keV. The coupling is eQVzz, for the ground level's tabulated quadrupole moment Q of +860 mb (Stone, IAEA, INDC(NDS)-0833, 2021).", "The isomer shift is against a source of ¹⁸⁹Ir, from the density at the nucleus by a straight line that is fitted to the measured shifts of 5 sites. So few sites, none of them in an alloy, make the known error itself unsure, and three of them are complex ions, which we calculated in salts of our own choice. We haven't compared this nucleus's calculated couplings with measured ones.", "Spin–orbit coupling is left out, which can move the gradients at and beside Os. In our tests it moved some heavy elements' by next to nothing, and Bi's in Bi₂Se₃ by over half.", "The remaining notes are on the crystal's structure and ground state.", "The gap in r²SCAN is typically 20 to 30% too narrow, by our tests."], "values": {"sites": {"Os": {"isomer_shift_mm_per_s": -2.75, "quadrupole_coupling_mm_per_s": 9.75, "Vzz_1e21_V_per_m2": 13.7, "asymmetry": 0.11, "Vzz_axis": "towards a neighbouring O"}}}, "structure": {"cell": {"a": 5.275, "b": 5.415, "c": 9.309, "beta": 123.87}, "sites": [["Li", "4e", 0.2018, 0.0242, 0.7304], ["Ca", "2a", 0, 0, 0], ["Os", "2d", 0.5, 0, 0.5], ["O", "4e", 0.1631, 0.0999, 0.2829], ["O", "4e", 0.2422, 0.6369, 0.0514], ["O", "4e", 0.4788, 0.2061, 0.0906]], "relaxed_in": "r²SCAN", "starting_structure": "a calculated one from the Alexandria database"}, "ground_state": {"method": "r²SCAN", "program": "dft", "energy_above_hull_meV_per_atom": 44, "magnetic_order": "none"}, "notes_on_the_results": {"notes": ["By Löwdin's projections in the DFT code, Os's d orbitals hold 5.35 electrons, and dxy + dx²−y² − (dxz + dyz)/2 − dz² is −0.02, with z along the axis of Vzz. These counts move charge from anions to cations, so they compare only between sites with like neighbours, and to about 0.03 electron. A positive imbalance makes Vzz more positive, but uneven p orbitals, which aren't counted, often outweigh it."]}, "run_times": {"this_property": ["r²SCAN single point with electric field gradients (20 atoms, 200 k-points): 43 s on 4 vCPUs (Intel Xeon).", "r²SCAN single point (20 atoms, 200 k-points): 9 s on 16 vCPUs (Intel Xeon).", "Together these used 5.3 vCPU-minutes."]}}